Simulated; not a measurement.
{"formula": "YAg6Sn6", "space_group": "Immm", "property": "Bader charges", "method": {"name": "r²SCAN, with Bader's analysis of the density", "program": "our DFT code", "known_error": "In our tests on over 100 crystals, our DFT code's and VASP's mean charges of an element differed by 0.01 e in the median, and by about 0.3 e at most, in perchlorates, where our DFT code's match a calculation with all the electrons."}, "notes": ["Sites are numbered by element in the order of the structure's list, and are given only where an element's atoms differ by 0.05 e or more.", "A Bader charge is not an oxidation state: in a salt it's usually smaller, and in an alloy it also counts how the atoms share the space.", "Our own script averages the atoms' charges, and gives any maximum of the density on a bond between two like atoms of a non-metal or metalloid to those atoms.", "Electrons between the atoms, as in an electride, count as an atom's unless the density has a maximum there.", "The values leave out spin–orbit coupling.", "The remaining notes are on the crystal's structure and ground state.", "r²SCAN puts grey tin, the reference for Sn, about 0.1 eV per atom too far below white tin, the metal (against the real difference in Mehl et al., arXiv:2010.07168). So a metal's formation energy can be about 0.1 eV too high for each Sn atom, as our fit to measured intermetallics also finds, with a wide scatter. That changes its energy above the hull only where elemental Sn is a competing phase."], "values": {"mean_charges_e": {"Y": 1.58, "Ag": -0.2, "Sn": -0.06}, "charges_of_unlike_sites_e": {"Sn1": -0.06, "Sn2": 0.07, "Sn3": -0.2}, "mean_basin_volumes_Å3": {"Y": 18.4, "Ag": 19.3, "Sn": 25.4}}, "structure": {"cell": {"a": 5.927, "b": 9.487, "c": 10.199}, "sites": [["Y", "2a", 0, 0, 0], ["Ag", "4h", 0, 0.2365, 0.5], ["Ag", "8k", 0.25, 0.25, 0.25], ["Sn", "4g", 0, 0.3456, 0], ["Sn", "4i", 0, 0, 0.3216], ["Sn", "4j", 0.5, 0, 0.154]], "relaxed_in": "r²SCAN", "starting_structure": "a calculated one from the Alexandria database"}, "ground_state": {"method": "r²SCAN", "program": "our DFT code", "energy_above_hull_meV_per_atom": 104, "magnetic_order": "none"}, "run_times": {"this_property": ["Our DFT code, r²SCAN single point with Bader charges (13 atoms, 320 k-points): 23 s on 16 vCPUs (Intel Xeon)."]}}